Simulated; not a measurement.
{"formula": "Ba3YScS6", "space_group": "R-3c", "property": "refractive index and optical absorption", "method": {"name": "r²SCAN+rVV10 by independent particles, moved to HSE06's gap, without excitons, local fields, phonons or spin–orbit coupling", "program": "dft", "known_error": "In our tests on 54 crystals with direct gaps over 1.2 eV, it missed the refractive index measured below the gap by 3% on average, while Abbe numbers were about a quarter too high, and absorption near the edge was often only half the measured."}, "notes": ["The onsets share the error of HSE06's gap. In our tests on 150 semiconductors to which it gave 1 to 4 eV, HSE06 missed the measured gap by 0.3 eV on average, and was up to about 1 eV too narrow in ionic ones.", "Coordinates of k are in the reciprocal axes of the conventional cell.", "The remaining notes are on the crystal's structure and ground state.", "The gap in r²SCAN+rVV10 is typically 20 to 30% too narrow, by our tests."], "values": {"refractive_index_at_long_wavelengths": 2.32, "electronic_permittivity": 5.37, "refractive_index_at_589_nm": 2.45, "refractive_index_at_589_nm_by_polarisation": {"across c": 2.4, "along c": 2.56}, "birefringence_at_long_wavelengths": 0.108, "birefringence_at_589_nm": 0.165, "abbe_number": 11, "onset_of_direct_absorption_at_1_per_μm_eV": 3.09, "onset_above_band_gap_eV": 0.06, "onset_of_direct_absorption_at_10_per_μm_eV": 3.16, "direct_absorption_at_589_nm_per_μm": 0, "efficiency_of_an_ideal_solar_cell_0.5_μm_thick_by_direct_absorption_percent": 3.4}, "structure": {"cell": {"a": 12.074, "c": 13.773}, "sites": [["Ba", "18e", 0.377, 0, 0.25], ["Y", "6a", 0, 0, 0.25], ["Sc", "6b", 0, 0, 0], ["S", "36f", 0.0244, 0.1798, 0.3847]], "relaxed_in": "r²SCAN+rVV10", "starting_structure": "a guess, made by putting other elements into another crystal's structure, and relaxing or resizing it with learned potentials"}, "ground_state": {"method": "r²SCAN+rVV10", "program": "dft", "energy_above_hull_meV_per_atom": 0, "magnetic_order": "none"}, "notes_on_the_results": {"notes": ["Every transition is moved up by 0.66 eV, which makes the least direct gap 3.09 eV, as in HSE06. The band gap in HSE06 is 3.03 eV, and without phonons nothing is absorbed between the two.", "The transition across r²SCAN+rVV10's least direct gap, at a point near k = (0.25, 0.25, 0), is weak: its Kane energy 2|p|²/m is 0.42 eV, as a mean over polarisations (0.22 across c and 0.80 along c). The first transition at that point whose mean Kane energy is 1 eV or more lies 1.26 eV higher. But absorption is strong just above that gap, so the transition across the least direct gap doesn't describe the edge.", "Up to 10 eV, the mean ε₂, smoothed, has a peak of 7.8 at 6.8 eV.", "Sunlight (AM1.5G) offers 1.7 mA/cm² above the band gap of 3.03 eV, of which a film 500 nm thick on a mirror, with no reflection at its front, absorbs 1.4 by direct transitions. With only the radiative loss of a perfect absorber with that gap, a film's efficiency would be 3.4%."]}, "run_times": {"this_property": ["HSE06 single point with band energies (22 atoms, 3×3×3 k-mesh, bands at 4 k-points): 70 s on 16 vCPUs (AMD EPYC).", "r²SCAN+rVV10 single point with independent-particle optics, 2 runs (22 atoms, 32 k-points): 36 s (1 k-point for the optics, 89 empty bands) and 18 min (154 empty bands) on 4 vCPUs (AMD EPYC).", "Together these used 95 vCPU-minutes."]}}